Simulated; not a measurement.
{"step": "HCl* → Cl* + H*", "face": "C49-TiSi₂(021)", "about": "Part of a network of reactions for the thermal atomic layer deposition of TiSi2 on itself. The slab was cut from the crystal at rev-vdW-DF2's lattice (a = 3.537, b = 13.585, c = 3.572 Å), and is 8.6 Å thick, with its lowest 56% of atoms held and Si outermost. In rev-vdW-DF2 it had the lowest surface energy, by only 0.1%, of 34 endings of 9 low-index faces that aren't polar, each in its smallest cell, at chemical potentials midway between those of the film's equilibria with its two neighbouring solids. In rev-vdW-DF2's tests of this slab with Cl, CO and an adatom, a finer k-mesh than the energies' moved an energy of adsorption by up to 0.010 eV (0.7%), a wider cell (where the site was the same) by 0.01 eV (0.8%), and more held layers by 0.04 eV (3.3%), where the percentages are of those energies' mean size. By rev-vdW-DF2's static energies this ending would take up more Si even at the film's Si-poor limit, so a lone fragment here binds to a face that would probably be partly covered. The solid TiSi2 of a cycle's reactions is the usual form, against which this one's static energy is -0.015 eV an atom in rev-vdW-DF2. The film is taken to be this form of the crystal, though it may grow in another, or be amorphous.", "method": "Plane-wave PAW DFT in our DFT code. rev-vdW-DF2 made the structures and vibrations, from starts that learned potentials proposed, and r²SCAN+rVV10, optB88-vdW and RPBE are single points on those structures. optB88-vdW is close kin to rev-vdW-DF2, so their agreement shows little, and RPBE has no dispersion, so it binds large fragments too weakly. A star marks what is adsorbed. Each fragment is alone in its cell on a clean face, where a film that grows is crowded and rough. Energies are electronic, with no zero-point energy unless they say so. The slab is Ti30Si60, with its lowest 50 atoms held, in a cell of 1.36 nm² by 25 Å, with a dipole correction. Its k-mesh is 2×2 shifted for structures and 3×3 for energies, which are extrapolated from a Gaussian smearing of 0.2 eV. Each energy had a search for lower electronic states. rev-vdW-DF2's also tested for a magnet, and the other methods have spin only where it found one. Wavenumbers are with the slab held still, so by the reduced mass the stretch of a bond to one of its atoms is too low, by up to about half where that atom is much the lighter. Reactants and products are each at their lowest found, and apart, from runs that aren't among those timed here. Free molecules and solids were relaxed in rev-vdW-DF2 too, in cells and meshes of their own, and each method has one cutoff for them and the slab. Atoms count as bonded within 1.22 times the sum of their covalent radii plus 0.1 Å, and hollows of different stacking aren't told apart.", "search": "The learned potential PET-MAD began 18 scans and 40 guesses with the bonds half made, and refined the lowest, which it also tried at 24 other places. Another learned potential climbed from 32 copies of the lowest tops. DFT tried 4 of the lowest paths, and a lower one may exist. Moves between sites and conformers are taken to be faster than the step. One calculator jumped between all these structures, which is the likely cause of any warning on its trajectory's energy.", "known_errors": ["Against 15 barriers of small molecules on Ru, Rh, Ir and NiAl, derived from measurements (three are those of functionals that match molecular beams, one of them RPBE), the mean absolute error was 0.41 eV (46% of the mean size) in rev-vdW-DF2, 0.50 (55%) in r²SCAN+rVV10, 0.35 (39%) in optB88-vdW and 0.16 (18%) in RPBE. On average rev-vdW-DF2 put the 7 from the gas 0.56 eV (77%) too low, the 5 splittings on the surface 0.29 eV (31%) too low and the 3 recombinations 0.28 eV (22%) too high. In rev-vdW-DF2, 29 differences between them of over 0.2 eV (0.87 on average) were 58% off, and 86% had the right sign. So rev-vdW-DF2 missed our pass mark (0.2 eV and 25%, with differences under 50% off and 85% right in sign). RPBE met it. Trends between faces are barely tested. No measured case had a halogen, a precursor or a large ligand, or was on Mo or a silicide.", "A random 162 steps were searched again on PET-MAD alone, about three times as hard and from another seed. In rev-vdW-DF2 its top was over 0.1 eV lower (about 14% of a typical barrier) in 24, and that much higher in 11. Only 10 of the lower ones were converged saddles that lead to the products, and those were at most 0.5 eV lower.", "As a test of the program alone, VASP made r²SCAN+rVV10 single points on the same structures for 1099 steps of smaller fragments without spin. Its barriers differed from our DFT code's by a mean 0.004 eV (0.6% of their mean size), and by at most 0.03."], "outcome": "The top is a saddle that was converged on DFT's forces, with a negative curvature along its mode. DFT relaxations from its two sides gave the structures before and after it. Those could stop at 0.05 eV/Å, so either may be a shelf and no true minimum.", "top_above_the_reactants_eV": {"rev-vdW-DF2": 0.05, "r²SCAN+rVV10": 0.05, "optB88-vdW": 0.07, "RPBE": 0.18, "range": "0.13 eV, of values near zero (0.02 eV without RPBE)"}, "top_above_the_free_molecule_eV": {"rev-vdW-DF2": -0.19, "r²SCAN+rVV10": -0.19, "optB88-vdW": -0.21, "RPBE": 0.17, "range": "0.38 eV, 200% of their mean size (0.02 eV without RPBE)", "signs": "differ, but only by RPBE's"}, "reaction_energy_eV": {"rev-vdW-DF2": -1.66, "r²SCAN+rVV10": -1.87, "optB88-vdW": -1.63, "RPBE": -1.31, "range": "0.56 eV, 35% of their mean size (0.24 eV without RPBE)", "signs": "agree"}, "rates": {"about": "By transition-state theory, at kT/h over the highest in free energy of the top and the two sides, with no tunnelling, diffusion or count of equivalent paths. Where two fragments meet, a constant is per site, and is to be multiplied by both coverages. The adsorbate's atoms vibrate harmonically on a rigid slab, with imaginary modes and those under 50 cm⁻¹ raised to that, which understates the entropy of what is loosely bound.", "°C": [200, 300, 400], "forward": {"rev-vdW-DF2_zero_point_change_to_the_top_eV": -0.05, "rev-vdW-DF2_prefactor_over_the_top_at_300_°C_per_s": "5.8e+11", "log10_rate_constant_per_s": {"rev-vdW-DF2": [11.8, 11.7, 11.7], "r²SCAN+rVV10": [11.7, 11.7, 11.7], "optB88-vdW": [11.6, 11.6, 11.6], "RPBE": [10.4, 10.6, 10.8], "range": [1.4, 1.1, 0.9], "range_without_RPBE": [0.2, 0.1, 0.1]}}, "backward": {"rev-vdW-DF2_zero_point_change_to_the_top_eV": -0.06, "rev-vdW-DF2_prefactor_over_the_top_at_300_°C_per_s": "1.6e+13", "log10_rate_constant_per_s": {"rev-vdW-DF2": [-4.5, -1.3, 0.9], "r²SCAN+rVV10": [-6.7, -3.1, -0.7], "optB88-vdW": [-4.3, -1.2, 1.0], "RPBE": [-2.0, 0.7, 2.6], "range": [4.7, 3.8, 3.3], "range_without_RPBE": [2.4, 1.9, 1.7]}}, "from_the_gas": {"about": "Of an ideal gas that is trapped at every collision, and then either leaves or takes this step, on 15 sites a nm².", "collisions_per_site_and_s_at_10_Pa": [13000.0, 12000.0, 11000.0], "log10_chance_per_collision": {"rev-vdW-DF2": [-0.4, -0.6, -0.8], "r²SCAN+rVV10": [-0.4, -0.6, -0.8], "optB88-vdW": [-0.3, -0.5, -0.7], "RPBE": [-4.0, -3.7, -3.4], "range": [3.7, 3.2, 2.7], "range_without_RPBE": [0.1, 0.1, 0.1]}}}, "in_rev-vdW-DF2": {"apart": {"HCl*": "no bond to the slab", "Cl*": "Cl to 1 Si and 1 Ti", "H*": "H to 1 Si"}, "along_the_path": {"before": {"eV_against_the_top_on_the_structures_mesh": -0.04, "parting_Cl1–H2_Å": 1.33, "bonded": "no bond to the slab"}, "top": {"eV_against_the_top_on_the_structures_mesh": 0.0, "parting_Cl1–H2_Å": 1.43, "bonded": "no bond to the slab"}, "after": {"eV_against_the_top_on_the_structures_mesh": -0.72, "parting_Cl1–H2_Å": 2.45, "bonded": "Cl to 1 Ti; H to 1 Si"}}, "at_the_top": {"bonds_to_the_slab_Å": "none, and the nearest contact is 1.99 Å", "own_bonds_Å": {"Cl1–H2": 1.43}, "bader_charge_e": -0.25, "bader_charges_e": {"Cl1": -0.43, "H2": 0.18}, "work_function_eV": {"clean": 4.95, "with_it": 5.18}, "largest_move_of_a_slab_atom_Å": 0.13, "wavenumbers_cm-1": "67i 50 109 517 538 1218", "structure_Å": "Cl1 0.00 0.00 2.18; H2 -0.67 -0.79 1.20"}}, "notes": ["No barrier was sought between the gas and its adsorbed state."], "run_times": ["a search for a fragment's poses with the learned potential PET-MAD (92 atoms): 270 s on 16 vCPUs (Intel Xeon).", "a search for a step's saddles with the learned potential PET-MAD (92 atoms): 992 s on 16 vCPUs (AMD EPYC).", "rev-vdW-DF2 search for a saddle and its ends in our DFT code, with the learned potential PET-MAD choosing the steps, 2 runs (92 atoms): 601 to 1,317 s each on 16 vCPUs (AMD EPYC, Intel Xeon).", "rev-vdW-DF2 relaxation of a slab in our DFT code (90 atoms): 52 s on 16 vCPUs (Intel Xeon).", "rev-vdW-DF2 single point on a slab in our DFT code, with a search for lower electronic states, 3 runs (90 to 92 atoms): 31 to 325 s each on 16 vCPUs (AMD EPYC, Intel Xeon).", "r²SCAN+rVV10 single point on a slab in our DFT code, with a search for lower electronic states, 2 runs (90 to 92 atoms): 115 to 119 s each on 16 vCPUs (AMD EPYC).", "optB88-vdW single point on a slab in our DFT code, with a search for lower electronic states, 2 runs (90 to 92 atoms): 33 to 91 s each on 16 vCPUs (AMD EPYC, Intel Xeon).", "RPBE single point on a slab in our DFT code, with a search for lower electronic states, 2 runs (90 to 92 atoms): 44 to 122 s each on 16 vCPUs (AMD EPYC, Intel Xeon).", "searches for saddles and their ends with a learned potential, and not DFT (92 atoms): 15 s on one shared H100.", "rev-vdW-DF2 force constants of an adsorbate by finite differences in our DFT code (92 atoms): 374 s on 16 vCPUs (Intel Xeon)."]}